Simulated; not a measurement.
{"formula": "ZnS", "space_group": "P6_3mc", "property": "point defect", "of": {"defect": "In on Zn's site", "site": ["Zn", "2a", 0, 0, 0]}, "method": {"name": "HSE06 supercell at one k-point, with the atoms relaxed from where r²SCAN left them after a search in PBEsol, and corrected for its size, with r²SCAN's changes of energy in a larger supercell of 112 atoms", "program": "VASP 6.6.1, with our DFT code for the band gap and the permittivities, and pydefect 0.10.1 for the correction", "known_error": "Twenty donors' levels were 0.13 eV from measured ones on average, but the eight deeper than 0.1 eV were 0.3 off and the worst 1.2; those tests had no larger supercell and no relaxation in the hybrid."}, "notes": ["Only the nearest neighbours are listed, so longer bonds may be left out. An element's sites are numbered in the order in which the structure lists them.", "The remaining notes are on the crystal's structure and ground state.", "The gap in r²SCAN is typically 20 to 30% too narrow, by our tests."], "caution": "Some of these results are doubtful; see the notes after them.", "values": {"host_band_gap_eV": 3.4, "stable_charges": null, "transition_levels": [{"charges": "+1/-1", "above_valence_band_eV": null, "below_conduction_band_eV": null}]}, "structure": {"cell": {"a": 3.809, "c": 12.466}, "sites": [["Zn", "2a", 0, 0, 0], ["Zn", "2b", "1/3", "2/3", 0.2499], ["S", "2a", 0, 0, 0.1871], ["S", "2b", "1/3", "2/3", 0.4375]], "relaxed_in": "r²SCAN", "starting_structure": "a measured one from the Crystallography Open Database"}, "ground_state": {"method": "r²SCAN", "program": "our DFT code", "energy_above_hull_meV_per_atom": 0, "magnetic_order": "none"}, "notes_on_the_results": {"notes": ["Charges from +1 to −1 were calculated, in a supercell of 56 atoms whose images lie 10.1 Å apart. There, at one mean-value k-point, away from Γ, VASP relaxed 22 defect structures with PBEsol, and then, with r²SCAN, the best at each charge that the defect held. A relaxation stops, often at its first step in the second functional, once it is predicted to gain under 4 meV more in the first or 8 meV in the second, and that gain is counted. One that runs out of steps may have up to 50 meV left. The size correction (after Kumagai and Oba) uses a static permittivity of 8.4 to 8.6 by axis. Each of two sites of Zn had its own search through the charges. The numbers here are for the site Zn1, on which the defect costs least in r²SCAN, to within 0.05 eV, at a charge of 0.", "VASP then relaxed the perfect cell and four of the defect's structures in HSE06, on the same lattice. The perfect cell's atoms moved by up to 0.01 Å, which gained 0.00 eV, and the defect's structures were given the same moves beforehand. The valence-band top is the perfect cell's highest level, moved by r²SCAN's step from its k-point to the true top, and the gap of 3.4 eV is HSE06's by our DFT code.", "With r²SCAN, VASP also relaxed the states that are stable or nearly so in a larger supercell, of 112 atoms whose images lie 13.2 Å apart, and corrected them likewise. That changed their energies by 0.00 eV at +1, 0.00 eV at 0 and +0.03 eV at −1. HSE06 wasn't run in that cell, and its energies at those charges are given the same changes.", "As the Fermi level rises through the gap, the defect's charge seems to go from +1 to −1. (+1/−1) isn't settled: at a charge of 0, the study in r²SCAN, with self-interaction taken out, traps its electron, and the hybrid binds it less than that study does, and by under 0.6 eV if at all, starting from a structure from that study. Whatever that state's energy, the charges +1 and −1 cross 3.15 eV above the valence-band top and 0.25 eV below the conduction-band bottom, so the donor level is at least that deep. The charge of −1 may not be stable at all, since the state at a charge of 0 may lie lower.", "Counting from the valence-band top, the study from r²SCAN's energies, in the same gap, has (+1/0) at 2.72 eV. That study's energy at a charge of 0 isn't plain r²SCAN's, whose self-interaction tends to spread a carrier. The trapped electron's energy is taken from its orbital, as calculated in the same structure without that carrier. Not all of that study's levels are settled.", "At a charge of +1, it has 4 S at 2.45 Å, where Zn had 4 S at 2.33 Å. At a charge of −1, it has 4 S at 2.70 to 2.95 Å and 1 Zn at 3.16 Å, where Zn had 4 S at 2.33 Å, and lies 0.7 Å off the site, and one S atom has moved 1.1 Å away from the defect's site.", "The defect's own relaxation in HSE06 gained 0.01 eV at +1 and 0.02 eV at −1. With self-interaction taken out, the study in r²SCAN traps an electron 0.69 eV from the conduction-band bottom, at a charge of 0. Methods can differ by half an eV or more on such a carrier, even on one structure.", "The levels on the other site are only for information, and are from r²SCAN's energies in the first supercell, counted from HSE06's valence-band top. On Zn2 it costs as much in mid-gap, and has (+1/0) at 2.75 eV.", "These further numbers aren't settled. A state at a charge of 0 isn't counted, since a carrier is bound less than in r²SCAN with its self-interaction taken out. If it is counted, then by HSE06's own states, at +1, 0 and −1, the metastable (+1/0) lies 0.24 eV below the conduction-band bottom.", "No starting structure put a second electron into the first one's distortion, so a state with two may lie lower than any here, which would deepen its level or add one.", "HSE06 often makes so wide a gap too narrow, by a few tenths of an eV or, in the widest, by over 2 eV, so levels may lie further from one edge or both than is given, and one just inside the true gap may be missed.", "Another form of this crystal is 1 meV per atom lower, so this one may be unstable to a distortion that this supercell can't hold."]}, "run_times": {"this_property": ["Our DFT code, r²SCAN single point (8 atoms, 72 k-points): 7 s on 4 vCPUs (AMD EPYC).", "Our DFT code, HSE06 single point (8 atoms, 72 k-points): 16 s on 16 vCPUs (AMD EPYC).", "Our DFT code, r²SCAN single point with band energies (8 atoms, 192 k-points, bands at 4 k-points): 6 s on 4 vCPUs (AMD EPYC).", "Our DFT code, r²SCAN DFPT Γ-point phonons, permittivity and Born charges with their ground state (8 atoms, 147 k-points, further k-points of its own for the field's response): 23 s on 16 vCPUs (AMD EPYC).", "pydefect, finite-size charge corrections, 36 runs: 2 to 4 s each on 4 vCPUs (AMD EPYC), summing to 94 s.", "Its runs, timed or not, include those on the perfect crystal, and the semilocal search for the defect's structures."]}}